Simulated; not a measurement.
{"formula": "C16H12N2", "space_group": "P2_1/c", "property": "orbital make-up of the electronic states", "method": {"name": "r²SCAN+rVV10, with Löwdin's projections of the states", "program": "our DFT code", "known_error": "In our tests on 61 crystals, our DFT code and VASP agreed within 0.05 eV on a centre and 1 point on a share nine times in ten, but another choice of orbitals often changes a share by 10 to 60% of itself, and typically moves a centre by 0.1 eV, or by 0.3 for an early metal's d and 0.7 for a metal's p."}, "notes": ["Our DFT code projects the states on free atoms' orbitals, made orthogonal by Löwdin's method, and our own script averages over energy, so counts and shares are approximate.", "A shell's centre is the mean energy of the middle 80% of its filled states, over all its element's atoms, and its marks are the means around their 10% and 90% points. Its count includes its share of the bonds, so a formally empty shell has one too.", "What a shell has below the lowest energy that is counted, as in the 2s bands of N, O and F, is left out, so its count can be short.", "Energies are from the valence-band top, and states are counted down to −12 eV. A shell may have gaps between its marks, so its centre is a mean and needn't be a level. Weight in a distant band can pull a mark far out, and the centre too.", "The shares of the highest filled and the lowest empty state are means over any states that are degenerate with them. Those within 0.3 eV can differ, since a flatter band nearby can outweigh that state.", "The rest of the states lies in shells that aren't named, such as most elements' outer s, or in no orbital, as between the atoms.", "The remaining notes are on the crystal's structure and ground state.", "In a crystal of molecules, the gap in r²SCAN+rVV10 was typically 35 to 45% narrower than by G₀W₀ in our tests."], "structure": {"cell": {"a": 3.825, "b": 15.238, "c": 9.082, "beta": 100.8}, "sites": [["C", "4e", 0.0067, 0.0372, 0.2041], ["C", "4e", 0.0497, 0.6176, 0.7679], ["C", "4e", 0.0861, 0.0498, 0.8286], ["C", "4e", 0.243, 0.059, 0.3357], ["C", "4e", 0.2861, 0.5984, 0.9012], ["C", "4e", 0.351, 0.7418, 0.4765], ["C", "4e", 0.3809, 0.51, 0.9337], ["C", "4e", 0.4427, 0.664, 0.0086], ["H", "4e", 0.0283, 0.1849, 0.76], ["H", "4e", 0.0631, 0.7321, 0.4569], ["H", "4e", 0.1039, 0.5894, 0.3714], ["H", "4e", 0.2713, 0.0647, 0.9313], ["H", "4e", 0.4407, 0.7199, 0.3747], ["H", "4e", 0.4728, 0.7015, 0.571], ["N", "4e", 0.3354, 0.1453, 0.3672]], "relaxed_in": "r²SCAN+rVV10", "starting_structure": "a measured one from the Crystallography Open Database"}, "values": {"filled_shells": {"C 2p": {"electrons_per_atom": 2.8, "centre_eV": -4.95, "lower_mark_eV": -9.4, "upper_mark_eV": -1.2}, "H 1s": {"electrons_per_atom": 0.7, "centre_eV": -5.41, "lower_mark_eV": -9.5, "upper_mark_eV": -3.4}, "N 2p": {"electrons_per_atom": 3.6, "centre_eV": -3.39, "lower_mark_eV": -9.1, "upper_mark_eV": -0.6}}, "shares_within_0.3_eV_of_the_valence_band_top_percent": {"C 2p": 87, "N 2p": 10, "H 1s": 2, "the rest": 1}, "shares_within_0.3_eV_of_the_conduction_band_bottom_percent": {"C 2p": 84, "N 2p": 11, "H 1s": 2, "the rest": 2}, "shares_of_the_highest_filled_state_percent": {"C 2p": 89, "N 2p": 9, "H 1s": 1, "the rest": 1}, "shares_of_the_lowest_empty_state_percent": {"C 2p": 83, "N 2p": 12, "H 1s": 2, "the rest": 2}}, "ground_state": {"method": "r²SCAN+rVV10", "program": "our DFT code", "energy_above_hull_meV_per_atom": 139, "magnetic_order": "none"}, "notes_on_the_results": {"notes": ["The remaining notes are on the crystal's structure and ground state.", "Its volume ends 7% smaller than in the measured structure from which it began. The calculation leaves out thermal and zero-point expansion."]}, "run_times": {"this_property": ["Our DFT code, r²SCAN+rVV10 single point with density of states (60 atoms, 63 k-points, 420-point k-mesh for the density of states): 59 s on 16 vCPUs (AMD EPYC)."]}}